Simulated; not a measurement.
{"formula": "NbP", "space_group": "I4_1md", "property": "shifts of the vibrations at Γ with pressure", "method": {"name": "harmonic modes at Γ, from force constants by perturbation theory in r²SCAN, in cells with 2% less and more volume, with the shape and atoms relaxed", "program": "The DFT code, with our own scripts for the modes and their slopes", "known_error": "In our only test on a metal, Sb, the slope was nearly twice the measured one, while in 14 insulators without moments, half of 62 measured slopes, all under 10 cm⁻¹ per GPa, were met within 0.4."}, "notes": ["A Grüneisen parameter is −d ln ν/d ln V, and a slope is that times the frequency over the bulk modulus, both at zero pressure and 0 K.", "In our tests, two codes' Grüneisen parameters differed by up to 0.15 for lines above 170 cm⁻¹, and mostly by up to 0.4 for those from 90 to 150, and none under 90 was compared.", "The k-points can move a metal's low modes far: in our tests a denser mesh raised one by half in one metal, and made a large imaginary one real in another."], "caution": "Some of these results are doubtful; see the notes after them.", "values": {"highest_mode_slope_cm-1_per_GPa": 2.4, "highest_mode_gruneisen_parameter": 1.17, "least_gruneisen_parameter_of_modes_from_50_cm-1": 1.17, "modes": [{"frequency_cm-1": 185, "symmetry": "E", "allowed_in": "Raman and infrared", "gruneisen_parameter": 1.22, "slope_cm-1_per_GPa": 1.2, "kinetic_energy_and_motion": "Nb 82%, P 18%"}, {"frequency_cm-1": 255, "symmetry": "B1", "allowed_in": "Raman", "gruneisen_parameter": 1.65, "slope_cm-1_per_GPa": 2.2, "kinetic_energy_and_motion": "Nb 100%"}, {"frequency_cm-1": 322, "symmetry": "E", "allowed_in": "Raman and infrared", "gruneisen_parameter": 1.71, "slope_cm-1_per_GPa": 2.8, "kinetic_energy_and_motion": "P 73%, Nb 27%; stretches Nb–P"}, {"frequency_cm-1": 347, "symmetry": "E", "allowed_in": "Raman and infrared", "gruneisen_parameter": 2.06, "slope_cm-1_per_GPa": 3.7, "kinetic_energy_and_motion": "P 85%, Nb 15%; stretches Nb–P"}, {"frequency_cm-1": 373, "symmetry": "A1", "allowed_in": "Raman and infrared", "gruneisen_parameter": 1.28, "slope_cm-1_per_GPa": 2.5, "kinetic_energy_and_motion": "P 75%, Nb 25%; stretches Nb–P"}, {"frequency_cm-1": 390, "symmetry": "B1", "allowed_in": "Raman", "gruneisen_parameter": 1.17, "slope_cm-1_per_GPa": 2.4, "kinetic_energy_and_motion": "P 100%"}], "bulk_modulus_GPa": 193, "percent_change_of_axes_for_1_percent_of_volume": {"a": 0.28, "c": 0.44}}, "measured": ["Measured: bulk modulus 207 GPa (synchrotron XRD in a diamond anvil cell)."], "structure": {"cell": {"a": 3.34, "c": 11.448}, "sites": [["Nb", "4a", 0, 0, 0], ["P", "4a", 0, 0, 0.4171]], "relaxed_in": "r²SCAN", "starting_structure": "a calculated one from the Materials Project"}, "ground_state": {"method": "r²SCAN", "program": "dft", "energy_above_hull_meV_per_atom": 0, "magnetic_order": "none"}, "notes_on_the_results": {"notes": ["If it's really a metal, free electrons largely hide the infrared lines.", "A separate calculation of its harmonic spectrum, by frozen waves, found no imaginary mode at its own wavevectors.", "The remaining notes are on the crystal's structure and ground state.", "The ground state's bands, in r²SCAN, touch or overlap only slightly, and that functional can close a real gap."]}, "run_times": {"this_property": ["r²SCAN relaxation in a fixed cell, 5 runs (4 atoms, 3,200 k-points): from 4 s to 10 s (both of those: 1 step) on 16 vCPUs (AMD EPYC), summing to 38 s.", "r²SCAN DFPT Γ-point phonons with their ground state, 3 runs (4 atoms, 3,200 k-points): 1.8 to 5.2 min each on 16 vCPUs, summing to 8.8 min.", "Together these used 2.5 vCPU-hours."]}}